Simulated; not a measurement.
{"material": "amorphous SiO₂/largely crystalline HfO₂ with an oxide layer of 75% Pm and 25% Pb", "family": "dipole layers between amorphous silica and largely crystalline hafnia", "design": {"dopant": "Pm", "codopant": "Pb", "share": 25}, "added_cations_1e14_per_cm2": {"Pb": 1.81, "Pm": 5.44}, "method": "Learned potentials made this structure. NEP89 quenched the two films, and PET-MAD relaxed them, and then, with every mass set to 25 u, melted the middle of the stack at 5000 K, held it at 3200 K for 4.5 ps, cooled it to 1400 K in 9 ps and then to 100 K, and relaxed it. r²SCAN in our DFT code at 500 eV (PAW, Γ point, dipole correction) then relaxed it for up to 12 steps, towards 0.12 eV/Å. Atoms tagged 0 stayed where the potentials put them, and those tagged 2 moved as one body. The undoped stacks' and crystalline oxides' values were calculated beforehand in our DFT code, with the same PAW files. A threshold shift is the vacuum step of a blank, which is the same stack with a layer of HfO₂, less this stack's. The learned potential is poor for open 4f shells, so it melted La in place of Pm, and only the DFT relaxation tells the two apart. There Pm is trivalent, with its 4f electrons held in the core, so their levels are left out of the gap.", "check_against_measurements": "This method missed its check: for six elements, differences between mean shifts were 0.32 V off, where 0.25 was allowed and predicting no change gives 0.44. That supports a large change's direction, and not its size. The other quantities are unchecked. No measured shift was compared for Pb. No measured shift was compared for Pm.", "limits": "There is no silicon channel, gate metal or fixed charge, and the layer was put at the interface by hand. The potentials have no explicit long-range electrostatics. PET-MAD's energies favour large dipoles more than r²SCAN's do, so it probably exaggerates differences between layers. The slab's free faces can set its gap. The melt's height is fixed by an assumed volume for each oxide, which the added thickness mostly repeats.", "note": "This is one small glass. Its step scatters from glass to glass by 0.6 to 1.2 V, depending on the layer, so only the mean of many is a prediction. A state's shares are as our DFT code divides it among the atoms, and another division would give other shares.", "caution": "Some of these results are doubtful; see the notes after them.", "zero_of_the_shifts": "The blank only adds HfO₂ to HfO₂, which should shift nothing, yet its vacuum step lies 0.26 ± 0.05 V from that of the stack with no layer, for an unknown cause. So the zero of these shifts is unsure by about that much, and those from the blank were mostly more negative than the measured ones.", "threshold_shift_of_all_cells_V": {"mean": -0.621, "standard_error": 0.069, "cells": 128, "mean_from_the_stack_with_no_layer": -0.356}, "r2SCAN": {"vacuum_step_hafnia_less_silica_eV": -0.222, "slab_gap_eV": 4.111, "highest_filled_state_shares": {"Si": 0.01, "O": 0.85, "Hf": 0.01, "Pm": 0.03, "Pb": 0.1}, "lowest_empty_state_shares": {"Si": 0.12, "O": 0.59, "Hf": 0.0, "Pm": 0.27, "Pb": 0.01}, "threshold_shift_V": -0.74, "largest_force_left_eV_per_angstrom": 0.043, "dopants": {"Pb": {"effective_coordination_number": 4.41, "oxygen_bond_angstrom": 2.46, "share_of_its_oxygens_on_Si": 0.33, "share_of_its_oxygens_on_Hf": 0.67}, "Pm": {"effective_coordination_number": 4.67, "oxygen_bond_angstrom": 2.322, "share_of_its_oxygens_on_Si": 0.45, "share_of_its_oxygens_on_Hf": 0.4}}, "Si_O_Si_bridges": 44, "oxygens_on_one_Si": 8, "O_O_bonds": 0}, "structure_from_the_learned_potentials": {"cell_angstrom": [10.5, 10.5, 29.0], "elements": "Si O Si O O Si Si O Si O O O O Si O Si O O O O Si O Si O O Si Si Si O O O O Si O O Si O O O Si O O O Si O Si O O O O O O O Si Si O O O O O O O Si Si Si O Si O O Si O O Hf Hf Hf Hf Hf O O O Hf Hf O Hf Hf O O O O O O Hf O O O O O O Hf Hf O Hf O O O O O O Hf O O O Hf O Hf O Hf Hf O O O O O Hf O Hf O O O O O Hf Hf O Hf Hf O O O O O O O O O O Pm O Pm Pm O O Pm O O Pm O Pm Pb O O Pb O", "tags": "1111001010010000000001011110000101010010101000101011001100011111111100112221222221112211211212121111121211121212221211212212121212211221211121221111111111111111111", "positions_angstrom": [[7.054, 4.754, 8.84], [4.835, 1.111, 12.893], [0.783, 1.062, 12.738], [1.702, 5.146, 12.896], [0.617, 8.298, 5.533], [5.634, 7.336, 8.213], [4.882, 2.744, 13.193], [6.863, 6.361, 8.663], [1.1, 7.426, 10.94], [8.092, 10.269, 7.609], [0.619, 5.64, 5.668], [5.046, 7.848, 9.641], [3.835, 1.949, 5.042], [0.667, 4.243, 6.499], [4.625, 6.351, 7.387], [8.202, 0.136, 6.015], [4.425, 3.103, 7.284], [7.179, 9.641, 5.203], [0.771, 4.534, 8.097], [8.822, 2.155, 8.243], [4.677, 1.736, 8.122], [5.734, 4.15, 9.527], [8.435, 2.931, 6.876], [2.832, 8.915, 8.885], [6.327, 3.203, 13.79], [4.33, 3.6, 10.165], [3.714, 10.498, 12.528], [1.352, 7.004, 6.129], [7.817, 1.752, 5.892], [5.42, 7.312, 5.041], [9.778, 3.491, 6.176], [0.447, 8.467, 9.841], [3.579, 0.453, 5.686], [8.183, 2.659, 11.622], [2.006, 3.444, 6.066], [3.716, 8.594, 10.211], [9.753, 10.49, 5.534], [1.272, 7.04, 7.762], [2.712, 7.696, 11.173], [5.799, 8.831, 5.607], [4.197, 9.825, 11.1], [2.869, 7.014, 5.58], [3.0, 0.782, 16.6], [7.788, 0.97, 8.658], [6.238, 1.427, 8.446], [0.658, 9.84, 6.03], [8.37, 4.573, 9.787], [2.009, 0.063, 5.476], [1.011, 3.559, 10.666], [0.725, 9.852, 7.64], [8.008, 0.462, 10.198], [8.172, 0.494, 13.056], [3.978, 0.544, 7.264], [3.627, 3.347, 5.888], [0.751, 4.087, 12.213], [2.263, 0.675, 12.222], [5.976, 8.555, 7.2], [4.214, 4.76, 5.289], [7.401, 4.099, 7.399], [0.944, 6.017, 10.199], [0.228, 7.655, 12.241], [4.034, 2.096, 9.568], [8.331, 4.244, 11.396], [1.498, 4.635, 9.558], [8.599, 1.062, 11.631], [4.533, 3.504, 11.749], [1.3, 8.573, 8.476], [9.703, 4.691, 12.168], [4.566, 9.791, 5.125], [4.319, 6.324, 5.785], [10.221, 0.829, 11.52], [3.13, 4.576, 9.606], [6.707, 4.386, 22.427], [9.294, 2.633, 23.526], [4.044, 9.635, 23.518], [4.262, 6.144, 16.613], [9.296, 9.633, 23.523], [8.147, 0.886, 23.951], [5.298, 6.134, 21.942], [2.576, 6.135, 22.138], [1.46, 4.386, 22.43], [5.413, 5.932, 19.707], [4.048, 1.157, 19.564], [0.076, 2.704, 19.777], [9.293, 6.132, 23.525], [5.338, 4.389, 23.902], [3.56, 6.489, 18.862], [1.193, 4.295, 20.341], [0.088, 7.888, 23.892], [6.011, 7.915, 20.1], [6.633, 2.404, 18.248], [1.46, 7.886, 22.422], [5.668, 7.53, 16.988], [8.146, 4.386, 23.954], [6.508, 0.846, 20.316], [0.087, 4.381, 23.899], [7.466, 6.183, 18.834], [9.307, 3.726, 18.654], [2.044, 7.888, 18.377], [2.431, 0.669, 18.462], [1.237, 0.836, 20.264], [6.709, 7.881, 22.423], [8.558, 7.663, 16.486], [2.573, 2.638, 22.142], [9.322, 1.082, 19.582], [6.277, 9.863, 18.125], [4.399, 6.129, 14.663], [0.049, 2.628, 21.944], [5.344, 2.646, 19.869], [7.828, 6.132, 22.132], [8.658, 9.233, 18.958], [5.295, 2.644, 21.942], [6.711, 0.886, 22.424], [2.573, 9.637, 22.13], [10.378, 9.72, 19.858], [5.336, 0.887, 23.89], [7.808, 0.694, 18.321], [5.17, 9.784, 19.821], [8.147, 7.879, 23.951], [1.595, 2.639, 18.326], [7.823, 2.638, 22.137], [2.897, 7.89, 23.949], [1.184, 8.154, 20.229], [4.044, 2.637, 23.528], [3.493, 9.329, 18.837], [1.458, 0.886, 22.424], [7.963, 7.94, 13.378], [2.897, 0.884, 23.949], [0.743, 2.684, 13.054], [0.046, 9.637, 21.938], [5.338, 7.886, 23.895], [7.35, 7.956, 17.964], [7.473, 4.282, 18.063], [2.896, 4.389, 23.959], [4.045, 6.136, 23.528], [2.366, 4.677, 18.763], [5.296, 9.632, 21.935], [8.414, 0.701, 16.445], [4.003, 4.162, 19.877], [6.58, 4.294, 20.282], [0.053, 6.131, 21.945], [0.397, 0.443, 14.17], [0.087, 0.881, 23.898], [7.82, 9.633, 22.141], [10.364, 3.602, 15.469], [7.883, 4.416, 16.164], [9.361, 9.141, 14.804], [2.781, 4.656, 16.77], [1.989, 2.708, 15.501], [8.52, 2.39, 14.802], [0.399, 7.388, 15.061], [7.294, 5.362, 11.928], [2.331, 7.161, 13.916], [3.718, 3.066, 14.223], [2.943, 7.761, 16.456], [10.08, 5.708, 16.349], [5.466, 4.939, 17.834], [8.431, 7.441, 11.499], [4.462, 9.605, 15.866], [0.968, 9.694, 18.109], [1.022, 6.167, 18.178], [6.616, 5.559, 14.23], [3.539, 9.359, 13.662]]}, "structure_after_r2SCAN": {"cell_angstrom": [10.5, 10.5, 29.0], "elements": "Si O Si O O Si Si O Si O O O O Si O Si O O O O Si O Si O O Si Si Si O O O O Si O O Si O O O Si O O O Si O Si O O O O O O O Si Si O O O O O O O Si Si Si O Si O O Si O O Hf Hf Hf Hf Hf O O O Hf Hf O Hf Hf O O O O O O Hf O O O O O O Hf Hf O Hf O O O O O O Hf O O O Hf O Hf O Hf Hf O O O O O Hf O Hf O O O O O Hf Hf O Hf Hf O O O O O O O O O O Pm O Pm Pm O O Pm O O Pm O Pm Pb O O Pb O", "tags": "1111001010010000000001011110000101010010101000101011001100011111111100112221222221112211211212121111121211121212221211212212121212211221211121221111111111111111111", "positions_angstrom": [[6.983, 4.737, 8.84], [4.54, 1.053, 12.932], [0.576, 0.987, 12.754], [1.483, 5.132, 12.967], [0.617, 8.298, 5.533], [5.634, 7.336, 8.213], [4.489, 2.686, 13.225], [6.863, 6.361, 8.663], [1.077, 7.397, 10.872], [8.092, 10.269, 7.609], [0.619, 5.64, 5.668], [5.039, 7.85, 9.63], [3.835, 1.949, 5.042], [0.667, 4.243, 6.499], [4.625, 6.351, 7.387], [8.202, 0.136, 6.015], [4.425, 3.103, 7.284], [7.179, 9.641, 5.203], [0.771, 4.534, 8.097], [8.822, 2.155, 8.243], [4.677, 1.736, 8.122], [5.646, 4.166, 9.537], [8.435, 2.931, 6.876], [2.847, 8.904, 8.835], [5.901, 3.208, 13.858], [4.24, 3.586, 10.168], [3.463, 10.419, 12.497], [1.352, 7.004, 6.129], [7.817, 1.752, 5.892], [5.42, 7.312, 5.041], [9.778, 3.491, 6.176], [0.451, 8.476, 9.813], [3.579, 0.453, 5.686], [7.998, 2.642, 11.764], [2.006, 3.444, 6.066], [3.686, 8.558, 10.184], [9.753, 10.49, 5.534], [1.272, 7.04, 7.762], [2.689, 7.596, 11.081], [5.799, 8.831, 5.607], [4.076, 9.798, 11.097], [2.869, 7.014, 5.58], [2.28, 0.9, 16.442], [7.788, 0.97, 8.658], [6.238, 1.427, 8.446], [0.658, 9.84, 6.03], [8.257, 4.466, 9.809], [2.009, 0.063, 5.476], [0.95, 3.539, 10.688], [0.725, 9.852, 7.64], [7.878, 0.502, 10.217], [7.933, 0.516, 13.138], [3.978, 0.544, 7.264], [3.627, 3.347, 5.888], [0.615, 4.05, 12.228], [2.017, 0.576, 12.142], [5.976, 8.555, 7.2], [4.214, 4.76, 5.289], [7.401, 4.099, 7.399], [0.826, 5.988, 10.172], [0.224, 7.637, 12.183], [4.0, 2.083, 9.55], [8.182, 4.192, 11.418], [1.432, 4.612, 9.579], [8.398, 1.034, 11.7], [4.315, 3.475, 11.759], [1.309, 8.576, 8.461], [9.582, 4.695, 12.093], [4.566, 9.791, 5.125], [4.319, 6.324, 5.785], [9.999, 0.786, 11.55], [3.058, 4.57, 9.595], [5.922, 4.408, 22.246], [8.509, 2.655, 23.344], [3.259, 9.657, 23.337], [3.613, 6.163, 16.485], [8.511, 9.654, 23.342], [7.362, 0.908, 23.77], [4.513, 6.156, 21.761], [1.791, 6.157, 21.957], [0.675, 4.408, 22.248], [4.683, 5.968, 19.556], [3.324, 1.187, 19.348], [-0.646, 2.73, 19.598], [8.508, 6.153, 23.344], [4.553, 4.41, 23.721], [2.836, 6.525, 18.692], [0.446, 4.328, 20.159], [-0.697, 7.91, 23.71], [5.253, 7.948, 19.937], [5.947, 2.458, 18.072], [0.676, 7.908, 22.241], [5.067, 7.539, 16.739], [7.361, 4.408, 23.772], [5.76, 0.876, 20.133], [-0.698, 4.403, 23.718], [6.739, 6.226, 18.703], [8.599, 3.76, 18.487], [1.314, 7.916, 18.178], [1.692, 0.705, 18.271], [0.501, 0.861, 20.08], [5.924, 7.903, 22.242], [8.021, 7.712, 16.408], [1.788, 2.66, 21.96], [8.591, 1.115, 19.429], [5.573, 9.878, 17.952], [3.811, 6.067, 14.566], [-0.736, 2.65, 21.762], [4.61, 2.68, 19.678], [7.043, 6.154, 21.95], [7.918, 9.279, 18.834], [4.51, 2.666, 21.761], [5.926, 0.908, 22.242], [1.788, 9.658, 21.949], [9.653, 9.75, 19.68], [4.552, 0.909, 23.709], [7.09, 0.731, 18.174], [4.435, 9.815, 19.632], [7.362, 7.9, 23.77], [0.859, 2.676, 18.138], [7.038, 2.659, 21.956], [2.112, 7.911, 23.768], [0.45, 8.172, 20.028], [3.259, 2.659, 23.347], [2.766, 9.363, 18.622], [0.673, 0.907, 22.243], [7.802, 8.012, 13.353], [2.112, 0.906, 23.768], [0.578, 2.625, 13.042], [-0.739, 9.659, 21.757], [4.553, 7.908, 23.713], [6.698, 7.97, 17.791], [6.79, 4.344, 17.91], [2.112, 4.411, 23.778], [3.26, 6.158, 23.346], [1.629, 4.704, 18.588], [4.511, 9.653, 21.754], [7.821, 0.747, 16.333], [3.267, 4.189, 19.682], [5.843, 4.315, 20.113], [-0.732, 6.153, 21.764], [0.172, 0.337, 14.158], [-0.698, 0.903, 23.716], [7.035, 9.655, 21.96], [9.764, 3.651, 15.25], [7.278, 4.553, 16.023], [8.946, 9.24, 14.828], [2.118, 4.667, 16.61], [1.438, 2.812, 15.394], [7.93, 2.435, 14.771], [-0.143, 7.41, 14.942], [7.166, 5.309, 11.963], [1.857, 7.224, 13.91], [3.262, 2.938, 14.185], [2.314, 7.793, 16.28], [9.451, 5.761, 16.129], [4.778, 4.967, 17.69], [8.504, 7.18, 11.662], [3.836, 9.686, 15.827], [0.229, 9.714, 17.909], [0.302, 6.188, 17.941], [6.053, 5.632, 14.149], [3.216, 9.235, 13.572]]}, "notes_on_the_results": {"known_limit": "Where our DFT code holds a lanthanide's 4f shell in the core, it uses pslibrary's PAW files with an added f projector. That projector was set by agreement with VASP, so a repeat in VASP isn't wholly independent. "}, "run_times": ["melt and quench of 2 cells with the learned potential PET-MAD, 64 runs (163 atoms): 2,333 to 4,987 s each on 4 vCPUs (AMD EPYC, Intel Xeon).", "r²SCAN relaxation in our DFT code, 128 runs (163 atoms): 156 to 1,598 s each on 16 vCPUs (AMD EPYC, Intel Xeon).", "HSE06 single point in our DFT code, 4 runs (163 atoms): 1,265 to 1,348 s each on 16 vCPUs (AMD EPYC, Intel Xeon)."]}